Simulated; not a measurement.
{"formula": "MgI2·2H2O", "space_group": "C2/m", "property": "electric field gradients and quadrupole couplings", "method": {"name": "r²SCAN+rVV10", "program": "dft", "known_error": "In our tests on 74 crystals, 83 quadrupole couplings of various elements lay typically 10% from the measured ones, and within 25% four times in five, though small ones can be far off."}, "notes": ["The gradients are for atoms at rest. Vzz is the tensor's principal value of largest size. A coupling is the size of eQVzz/h, for the isotope's tabulated quadrupole moment Q (Stone, IAEA, INDC(NDS)-0833, 2021).", "Spin–orbit coupling is left out, which can move the gradients at and beside I. In our tests it moved some heavy elements' by next to nothing, and Bi's in Bi₂Se₃ by over half.", "Our tests had no ²H. Where water or a CH₃, NH₃ or NH₄ group turns, a measured coupling is an average, and can be far smaller.", "The remaining notes are on the crystal's structure and ground state.", "The gap in r²SCAN+rVV10 is typically 20 to 30% too narrow, by our tests.", "With spin–orbit coupling a gap in r²SCAN+rVV10 is usually too narrow, so it needn't be nearer the real one than the gap without."], "values": {"sites": {"Mg": {"Vzz_1e21_V_per_m2": -3.07, "asymmetry": 0.09, "isotope": "25Mg", "quadrupole_coupling_size_MHz": 14.8, "highest_NQR_line_MHz": 4.42}, "O": {"Vzz_1e21_V_per_m2": -15.8, "asymmetry": 0.64, "isotope": "17O", "quadrupole_coupling_size_MHz": 9.81, "highest_NQR_line_MHz": 2.75}, "H": {"Vzz_1e21_V_per_m2": 3.8, "asymmetry": 0.14, "isotope": "2H", "quadrupole_coupling_size_MHz": 0.263, "highest_NQR_line_MHz": 0.206}, "I": {"Vzz_1e21_V_per_m2": 10.1, "asymmetry": 0.75, "Vzz_axis": "at 50° to the line to its nearest atom, an H", "isotope": "127I", "quadrupole_coupling_size_MHz": 168, "highest_NQR_line_MHz": 46.4}}}, "structure": {"cell": {"a": 8.305, "b": 9.062, "c": 4.188, "beta": 100.15}, "sites": [["Mg", "2a", 0, 0, 0], ["O", "4g", 0, 0.2216, 0], ["H", "8j", 0.075, 0.2857, 0.1424], ["I", "4i", 0.2539, 0, 0.5719]], "relaxed_in": "r²SCAN+rVV10", "starting_structure": "a calculated one, made by putting other elements into a structure from the Materials Project or the Crystallography Open Database and relaxing it with the learned potential PET-OMat"}, "ground_state": {"method": "r²SCAN+rVV10", "program": "dft", "energy_above_hull_meV_per_atom": 0, "magnetic_order": "none"}, "notes_on_the_results": {"notes": ["By Löwdin's projections, I's p orbital along the axis of Vzz holds 1.85 electrons, and the two across it 1.90 each on average. These counts move charge from anions to cations, so they compare only between sites with like neighbours, and to about 0.03 electron. In our tests an imbalance of under 0.2 electron followed the gradient poorly."]}, "run_times": {"this_property": ["r²SCAN+rVV10 single point with electric field gradients (9 atoms, 256 k-points): 23 s on 4 vCPUs (Intel Xeon).", "r²SCAN+rVV10 single point (9 atoms, 256 k-points): 27 s on 4 vCPUs (Intel Xeon).", "Together these used 3.3 vCPU-minutes."]}}